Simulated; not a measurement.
{"formula": "CaMgVF6", "space_group": "P-31c", "property": "orbital make-up of the electronic states", "method": {"name": "r²SCAN+U (U = 1 eV on V), with Löwdin's projections of the states", "program": "our DFT code", "known_error": "In our tests on eleven compounds of Cr to Ni, VASP's U, which acts on other orbitals than our DFT code's, gave the d states 1 to 9 points more of the valence edge, in one made the lowest empty state another band's, and moved the d states' centre up by up to 0.4 eV and the anion's p down by up to 0.6 in the five where those were compared, while another choice of orbitals often changes a share by 10 to 60% of itself."}, "notes": ["Our DFT code projects the states on free atoms' orbitals, made orthogonal by Löwdin's method, and our own script averages over energy, so counts and shares are approximate.", "A shell's centre is the mean energy of the middle 80% of its filled states, over all its element's atoms, and its marks are the means around their 10% and 90% points. Its count includes its share of the bonds, so a formally empty shell has one too.", "What a shell has below the lowest energy that is counted, as in the 2s bands of N, O and F, is left out, so its count can be short.", "Energies are from the valence-band top, and states are counted down to −12 eV. A shell may have gaps between its marks, so its centre is a mean and needn't be a level. Weight in a distant band can pull a mark far out, and the centre too.", "The U lowers the filled states of the shell that it acts on and raises the empty ones, so these figures depend on its size.", "The shares of the highest filled and the lowest empty state are means over any states that are degenerate with them. Those within 0.3 eV can differ, since a flatter band nearby can outweigh that state.", "The empty d shell of Ca is projected on for the shares, and not for the counts.", "The d shell of Ca is wide enough to take in part of the neighbours' states, so its weight in the filled states can be too high.", "The remaining notes are on the crystal's structure and ground state.", "In our tests on five chlorides and bromides, the gap in r²SCAN with a U was up to 1.5 eV too narrow. We have tested no fluoride, whose gap may be several eV too narrow.", "r²SCAN+U can choose the wrong magnetic order, or give one to a crystal that really has none."], "caution": "Some of these results are doubtful; see the notes after them.", "values": {"filled_shells": {"V 3d": {"electrons_per_atom": 3.4, "centre_eV": -0.75, "lower_mark_eV": -6.6, "upper_mark_eV": 0.0}, "F 2p": {"electrons_per_atom": 5.8, "centre_eV": -6.25, "lower_mark_eV": -7.4, "upper_mark_eV": -5.3}}, "shares_within_0.3_eV_of_the_valence_band_top_percent": {"V 3d": 92, "F 2p": 7, "the rest": 1}, "shares_within_0.3_eV_of_the_conduction_band_bottom_percent": {"F 2p": 2, "V 3d": 1, "the rest": 98}, "shares_of_the_highest_filled_state_percent": {"V 3d": 92, "F 2p": 7, "the rest": 1}, "shares_of_the_lowest_empty_state_percent": {"V 3d": 1, "the rest": 99}, "other_spins_edge_below_the_valence_band_top_eV": 5.09, "other_spins_edge_above_the_conduction_band_bottom_eV": 0.26, "top_and_bottom_have_opposite_spins": false}, "structure": {"cell": {"a": 5.296, "c": 9.635}, "sites": [["Ca", "2b", 0, 0, 0], ["Mg", "2c", "1/3", "2/3", 0.25], ["V", "2d", "2/3", "1/3", 0.25], ["F", "12i", 0.0139, 0.3563, 0.1379]], "relaxed_in": "r²SCAN+U (U = 1 eV on V)", "starting_structure": "a calculated one from the Alexandria database"}, "ground_state": {"method": "r²SCAN+U", "program": "our DFT code", "energy_above_hull_meV_per_atom": 31, "magnetic_order": "ferromagnetic", "kind_of_order_is_decided_in_this_method": false}, "notes_on_the_results": {"notes": ["The rest of the states lies in shells that aren't named, such as most elements' outer s, or in no orbital, as between the atoms. At the conduction-band bottom it is so large that the named shells are a poor description. Most metals' empty p shells aren't projected on, so their neighbours' counts and shares take in part of that weight.", "The remaining notes are on the crystal's structure and ground state.", "The magnetic order is undecided, since the lowest states are too close to rank with confidence.", "The gap depends on the order: in r²SCAN+U and on the same k-points, another state, with opposed spins and no net moment, has a gap that is 0.13 eV wider."]}, "run_times": {"this_property": ["Our DFT code, r²SCAN+U single point with density of states, 2 runs (18 atoms, 108 k-points, 864-point k-mesh for the density of states, spin-polarised): 36 to 37 s each on 16 vCPUs (AMD EPYC).", "Of these, the runs added for the analysis of the shells (methods run: r²SCAN+U) used 9.9 vCPU-minutes.", "Of these, the runs added for the analysis of the band edges (methods run: r²SCAN+U) used 9.6 vCPU-minutes.", "A calculation may also rest on runs that weren't added for it."]}}